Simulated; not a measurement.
{"material": "amorphous Ge₀.₉Ta₀.₁O₁.₇₆N₀.₂ on GaN", "family": "amorphous insulators on GaN and silicon carbide", "design": {"channel": "GaN", "host": "Ge", "guest": "Ta", "share": 0.1, "nitrogen": 0.1}, "what": "one cell of amorphous Ge₀.₉Ta₀.₁O₁.₇₆N₀.₂", "formula": "Ta4Ge35N8O68", "method": "Quenched from the melt with the learned potential PET-MAD, which also gave the vibrations, and relaxed with its cell in r²SCAN (our DFT code). The gap with vibrations is from one snapshot, so its difference from the gap at rest is noisy. A gap is at Γ. It passes over one filled level for every 20 anions, and up to as many empty ones that are spread over fewer than ten atoms. The optical permittivity is from r²SCAN in VASP.", "check_against_measurements": {"summary": "Barriers for holes were compared with 18 photoemission values from three groups, mostly of simple oxides on GaN. A change of insulator within one group's values was 0.63 eV off, against 1.03 eV for predicting no change, but among the metal oxides alone it was hardly better than predicting no change. Barriers for electrons failed the same check (1.6 eV off, no better than no change), and oxynitrides, the interface's own dipole and the other properties are unchecked.", "properties": {"barrier for holes": {"bar": "missed, with an error in a change of 0.63 eV, where 0.5 was allowed and predicting no change gives 1.03", "least_change_taken_as_resolved": "0.65 eV"}}, "failed": {"barrier for electrons": "an error in a change of 1.63 eV, against a bar of 0.50 and 1.60 for predicting no change"}}, "caveats": ["By our own rule, a cell is partly crystallised if its cations' strongest Bragg peak is over half a perfect crystal's. Glassy ones have 0.15 to 0.4 of it, and some lie between.", "The hybrid's gaps of these glasses can miss those of real films by about 2 eV either way. Silica's is 9.9 eV against a measured 8.9 (Afanas'ev and Stesmans, 2000), and MgO's barriers on GaN are 2.3 eV for holes and 0.1 for electrons, against a measured 1.2 and 2.8 (Supardan and colleagues, 2019)."], "caution": "Some of these results are doubtful; see the notes after them.", "quench_ps": 14.7, "partly_crystallised": false, "density_g_cm3": 3.727, "optical_permittivity_zz": 7.422, "gap_ev": {"r2scan": 4.018, "hse06": 5.062, "dielectric_dependent_pbe0": 4.72, "dielectric_dependent_pbe0_with_vibrations": 4.671}, "cations": {"Ge": {"anions_around": 4.029, "median_bond_angstrom": 1.768}, "Ta": {"anions_around": 5.0, "median_bond_angstrom": 1.904}}, "largest_force_left_ev_angstrom": 0.047, "structure_from_learned_potential": {"lattice_angstrom": [[12.453, 0.0, 0.0], [0.0, 12.453, 0.0], [0.0, 0.0, 12.453]], "sites_fractional": [["Ta", 0.7097, 0.5701, 0.7342], ["Ge", 0.7481, 0.9478, 0.9329], ["Ge", 0.8673, 0.3258, 0.2934], ["Ge", 0.1082, 0.3654, 0.0004], ["Ge", 0.637, 0.1214, 0.0993], ["O", 0.9084, 0.982, 0.1551], ["O", 0.4997, 0.1016, 0.1138], ["O", 0.5197, 0.6248, 0.0217], ["Ge", 0.9945, 0.8833, 0.2097], ["O", 0.4673, 0.3698, 0.0411], ["O", 0.656, 0.9047, 0.314], ["O", 0.1158, 0.2434, 0.9305], ["Ge", 0.4182, 0.139, 0.2258], ["O", 0.7173, 0.0205, 0.048], ["O", 0.7974, 0.023, 0.828], ["O", 0.7036, 0.1112, 0.2343], ["O", 0.081, 0.6256, 0.225], ["O", 0.9104, 0.8322, 0.7], ["O", 0.6226, 0.9151, 0.8734], ["Ge", 0.1001, 0.3329, 0.3994], ["O", 0.5867, 0.1272, 0.7592], ["Ge", 0.9776, 0.6605, 0.3241], ["Ge", 0.5847, 0.678, 0.1355], ["Ge", 0.057, 0.2199, 0.1971], ["O", 0.1162, 0.1198, 0.122], ["O", 0.143, 0.2348, 0.3087], ["Ta", 0.7187, 0.3798, 0.5136], ["N", 0.2722, 0.7324, 0.1199], ["O", 0.6389, 0.2899, 0.6082], ["Ge", 0.5599, 0.6464, 0.8912], ["O", 0.4515, 0.8631, 0.016], ["Ge", 0.8509, 0.0717, 0.2469], ["Ge", 0.6507, 0.2498, 0.7474], ["O", 0.7984, 0.8652, 0.5096], ["O", 0.808, 0.3909, 0.1823], ["O", 0.0046, 0.3213, 0.739], ["N", 0.2961, 0.5224, 0.7821], ["Ge", 0.9834, 0.5792, 0.9511], ["O", 0.6782, 0.4897, 0.407], ["Ta", 0.3424, 0.4026, 0.1377], ["O", 0.9815, 0.3908, 0.3451], ["Ge", 0.0461, 0.6152, 0.5622], ["O", 0.4884, 0.727, 0.2237], ["Ge", 0.7833, 0.7177, 0.9945], ["Ge", 0.1878, 0.546, 0.3393], ["N", 0.2729, 0.6053, 0.7993], ["O", 0.8419, 0.0762, 0.6106], ["O", 0.5732, 0.5429, 0.7971], ["N", 0.8636, 0.6019, 0.0426], ["Ge", 0.8707, 0.3585, 0.7259], ["Ge", 0.7874, 0.8493, 0.3568], ["O", 0.4147, 0.5332, 0.1713], ["O", 0.4871, 0.7379, 0.8181], ["O", 0.5032, 0.1054, 0.3344], ["O", 0.2115, 0.0597, 0.8146], ["O", 0.6659, 0.243, 0.0405], ["Ge", 0.7438, 0.9945, 0.5572], ["O", 0.7712, 0.2981, 0.3935], ["O", 0.8236, 0.4795, 0.7823], ["O", 0.0403, 0.8084, 0.0992], ["O", 0.2442, 0.3989, 0.0197], ["O", 0.9516, 0.6621, 0.8409], ["O", 0.3104, 0.0543, 0.2493], ["N", 0.9179, 0.7949, 0.2995], ["O", 0.7263, 0.7058, 0.6688], ["O", 0.8507, 0.3764, 0.5845], ["O", 0.6565, 0.9336, 0.6489], ["O", 0.9049, 0.6519, 0.5463], ["Ge", 0.7722, 0.4981, 0.1025], ["Ge", 0.6261, 0.0392, 0.3429], ["Ge", 0.2144, 0.9096, 0.7591], ["N", 0.9187, 0.1977, 0.2432], ["O", 0.0929, 0.7085, 0.6566], ["O", 0.4504, 0.9547, 0.7683], ["O", 0.0455, 0.3384, 0.1226], ["O", 0.1977, 0.2773, 0.7032], ["O", 0.7036, 0.67, 0.8845], ["Ge", 0.7354, 0.593, 0.335], ["Ge", 0.3102, 0.8452, 0.0338], ["Ge", 0.586, 0.9891, 0.7551], ["Ta", 0.1275, 0.1771, 0.7984], ["O", 0.8371, 0.8414, 0.9564], ["O", 0.2945, 0.6409, 0.3343], ["O", 0.8402, 0.9939, 0.3633], ["O", 0.1087, 0.6197, 0.0005], ["O", 0.0139, 0.4433, 0.9284], ["N", 0.0807, 0.6221, 0.4213], ["O", 0.8703, 0.5687, 0.3056], ["O", 0.2293, 0.4596, 0.2272], ["O", 0.6866, 0.7635, 0.0899], ["O", 0.093, 0.8577, 0.8326], ["O", 0.0743, 0.4939, 0.6302], ["Ge", 0.0995, 0.3568, 0.6361], ["Ge", 0.4433, 0.8594, 0.8719], ["Ge", 0.3623, 0.6585, 0.2129], ["Ge", 0.1946, 0.0187, 0.1795], ["O", 0.5868, 0.3308, 0.8422], ["O", 0.9991, 0.1046, 0.7645], ["O", 0.2345, 0.9573, 0.061], ["O", 0.6625, 0.0719, 0.4737], ["N", 0.7965, 0.2428, 0.7742], ["O", 0.3736, 0.2722, 0.2156], ["O", 0.1114, 0.9424, 0.2653], ["Ge", 0.1284, 0.6998, 0.1123], ["Ge", 0.0186, 0.7643, 0.765], ["O", 0.6823, 0.4589, 0.0019], ["O", 0.7174, 0.7212, 0.382], ["Ge", 0.8621, 0.1132, 0.7456], ["O", 0.6771, 0.576, 0.1965], ["Ge", 0.5916, 0.3501, 0.9828], ["Ge", 0.8379, 0.7606, 0.6057], ["O", 0.2987, 0.8438, 0.8867], ["O", 0.0694, 0.2778, 0.5243], ["O", 0.6789, 0.4989, 0.6113], ["O", 0.1927, 0.4339, 0.4315]]}, "structure_after_r2scan": {"lattice_angstrom": [[12.524, 0.429, 0.18], [0.429, 12.597, 0.437], [0.18, 0.437, 12.644]], "sites_fractional": [["Ta", 0.7029, 0.5674, 0.7429], ["Ge", 0.7433, 0.9399, 0.9399], ["Ge", 0.8572, 0.3334, 0.2934], ["Ge", 0.1178, 0.3569, 0.9966], ["Ge", 0.6367, 0.117, 0.0971], ["O", 0.9173, 0.0005, 0.1561], ["O", 0.4991, 0.1026, 0.1158], ["O", 0.5177, 0.6323, 0.0305], ["Ge", 0.9963, 0.8891, 0.209], ["O", 0.4675, 0.3687, 0.0374], ["O", 0.657, 0.919, 0.3231], ["O", 0.1245, 0.2387, 0.929], ["Ge", 0.4137, 0.1331, 0.2256], ["O", 0.713, 0.0059, 0.0549], ["O", 0.7951, 0.0189, 0.8351], ["O", 0.7017, 0.1198, 0.2295], ["O", 0.0764, 0.6262, 0.2172], ["O", 0.9145, 0.8244, 0.6863], ["O", 0.6169, 0.9256, 0.8811], ["Ge", 0.0894, 0.3297, 0.3964], ["O", 0.5847, 0.1421, 0.7778], ["Ge", 0.9706, 0.6627, 0.3174], ["Ge", 0.579, 0.6741, 0.1445], ["Ge", 0.0534, 0.2211, 0.2032], ["O", 0.1193, 0.1245, 0.131], ["O", 0.1324, 0.2276, 0.3155], ["Ta", 0.725, 0.3869, 0.5229], ["N", 0.2641, 0.7269, 0.1101], ["O", 0.6397, 0.2957, 0.613], ["Ge", 0.5623, 0.656, 0.9024], ["O", 0.445, 0.8682, 0.0194], ["Ge", 0.851, 0.0818, 0.2487], ["Ge", 0.6478, 0.2595, 0.7521], ["O", 0.7936, 0.867, 0.5124], ["O", 0.7882, 0.4092, 0.1967], ["O", 0.0036, 0.3215, 0.7416], ["N", 0.2921, 0.5244, 0.789], ["Ge", 0.9942, 0.582, 0.9413], ["O", 0.6981, 0.5094, 0.4317], ["Ta", 0.3419, 0.3988, 0.1303], ["O", 0.9723, 0.3902, 0.3391], ["Ge", 0.0498, 0.6099, 0.5517], ["O", 0.4645, 0.7271, 0.212], ["Ge", 0.7841, 0.6995, 0.9978], ["Ge", 0.1784, 0.5385, 0.3228], ["N", 0.3279, 0.5702, 0.8473], ["O", 0.8417, 0.0814, 0.618], ["O", 0.5667, 0.5579, 0.8112], ["N", 0.874, 0.5848, 0.0246], ["Ge", 0.8669, 0.3559, 0.733], ["Ge", 0.7869, 0.8557, 0.3626], ["O", 0.4093, 0.5232, 0.1667], ["O", 0.4966, 0.7581, 0.8267], ["O", 0.4944, 0.1095, 0.3368], ["O", 0.2021, 0.0478, 0.8125], ["O", 0.6642, 0.2316, 0.0209], ["Ge", 0.7491, 0.007, 0.557], ["O", 0.7752, 0.3064, 0.4076], ["O", 0.8221, 0.4746, 0.7897], ["O", 0.0381, 0.819, 0.0972], ["O", 0.2504, 0.3841, 0.0154], ["O", 0.9761, 0.65, 0.8161], ["O", 0.3114, 0.0457, 0.2467], ["N", 0.9196, 0.8032, 0.3011], ["O", 0.7296, 0.7001, 0.6736], ["O", 0.8546, 0.3829, 0.5927], ["O", 0.6568, 0.9562, 0.6548], ["O", 0.9081, 0.6452, 0.5517], ["Ge", 0.821, 0.4211, 0.049], ["Ge", 0.6254, 0.0525, 0.3472], ["Ge", 0.224, 0.9065, 0.7558], ["N", 0.9147, 0.2052, 0.247], ["O", 0.1028, 0.7031, 0.63], ["O", 0.4506, 0.9785, 0.7768], ["O", 0.0507, 0.3375, 0.1184], ["O", 0.1918, 0.2613, 0.6975], ["O", 0.7035, 0.6682, 0.889], ["Ge", 0.732, 0.6068, 0.3335], ["Ge", 0.3063, 0.8448, 0.0334], ["Ge", 0.5865, 0.0071, 0.761], ["Ta", 0.1211, 0.1721, 0.8025], ["O", 0.8301, 0.826, 0.9558], ["O", 0.2846, 0.6246, 0.3238], ["O", 0.8405, 0.9973, 0.3637], ["O", 0.1091, 0.6336, 0.9907], ["O", 0.046, 0.4518, 0.9165], ["N", 0.0728, 0.6103, 0.4104], ["O", 0.8665, 0.5827, 0.2942], ["O", 0.221, 0.4605, 0.2105], ["O", 0.6849, 0.7471, 0.0907], ["O", 0.1017, 0.8429, 0.8061], ["O", 0.0926, 0.4885, 0.623], ["Ge", 0.0957, 0.3516, 0.6324], ["Ge", 0.4486, 0.8765, 0.8782], ["Ge", 0.3549, 0.6479, 0.2038], ["Ge", 0.1973, 0.0143, 0.1829], ["O", 0.5868, 0.3477, 0.8386], ["O", 0.9928, 0.1095, 0.7783], ["O", 0.2331, 0.96, 0.0631], ["O", 0.6649, 0.0893, 0.4697], ["N", 0.7929, 0.2422, 0.7768], ["O", 0.3633, 0.2675, 0.2126], ["O", 0.1149, 0.9325, 0.2629], ["Ge", 0.122, 0.7024, 0.102], ["Ge", 0.0313, 0.7562, 0.7405], ["O", 0.6773, 0.4541, 0.0076], ["O", 0.7265, 0.7289, 0.3898], ["Ge", 0.8575, 0.1102, 0.7508], ["O", 0.6409, 0.5839, 0.2369], ["Ge", 0.5948, 0.3553, 0.9789], ["Ge", 0.8372, 0.756, 0.6047], ["O", 0.3028, 0.8535, 0.8883], ["O", 0.062, 0.2805, 0.5265], ["O", 0.6729, 0.4935, 0.633], ["O", 0.1856, 0.4205, 0.4124]]}, "notes_on_the_results": {"known_limit": "Against 12 measured cases on GaN and SiC, ten of this method's conduction edges were within about 0.8 eV, as often high as low. MgO's was about 3 eV too low, and that of an oxide of Al and Ti 1.5 eV too high. So a change in the barrier for electrons between insulators was no better than predicting none. "}, "run_times": ["r²SCAN and HSE06 on the channel's crystal in our DFT code (4 atoms): 11 s on 16 vCPUs (Intel Xeon).", "melt, quench and vibrations of the glass with PET-MAD, 6 runs (115 atoms): 1,172 to 1,412 s each on 4 vCPUs (Intel Xeon).", "r²SCAN relaxation of the glass in our DFT code, 6 runs (115 atoms): 197 to 1,191 s each on 16 vCPUs (AMD EPYC, Intel Xeon).", "levels of the glass in our DFT code, once with HSE06 and twice with dielectric-dependent PBE0, 6 runs (115 atoms): 576 to 759 s each on 16 vCPUs (Intel Xeon).", "melt and quench of the insulator on the channel with PET-MAD, 10 runs (295 atoms): 1,053 to 1,930 s each on 16 vCPUs (AMD EPYC, Intel Xeon).", "r²SCAN relaxation of the stack in our DFT code, 10 runs (385 atoms): 405 to 1,532 s each on 16 vCPUs (AMD EPYC, Intel Xeon)."]}